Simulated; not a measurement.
{"formula": "Ba2PaO3N", "space_group": "Immm", "property": "orbital make-up of the electronic states", "method": {"name": "r²SCAN, with Löwdin's projections of the states", "program": "our DFT code", "known_error": "In our tests on 61 crystals, our DFT code and VASP agreed within 0.05 eV on a centre and 1 point on a share nine times in ten, but another choice of orbitals often changes a share by 10 to 60% of itself, and typically moves a centre by 0.1 eV, or by 0.3 for an early metal's d and 0.7 for a metal's p."}, "notes": ["Our DFT code projects the states on free atoms' orbitals, made orthogonal by Löwdin's method, and our own script averages over energy, so counts and shares are approximate.", "A shell's centre is the mean energy of the middle 80% of its filled states, over all its element's atoms, and its marks are the means around their 10% and 90% points. Its count includes its share of the bonds, so a formally empty shell has one too.", "What a shell has below the lowest energy that is counted, as in the 2s bands of N, O and F, is left out, so its count can be short.", "Energies are from the valence-band top, and states are counted down to −12 eV, or −17 for Ba 5p. A shell may have gaps between its marks, so its centre is a mean and needn't be a level. Weight in a distant band can pull a mark far out, and the centre too.", "In reality the 5f states of Pa are much changed by spin–orbit coupling and by correlation, which are left out, so their figures are only a rough guide.", "The shares of the highest filled and the lowest empty state are means over any states that are degenerate with them. Those within 0.3 eV can differ, since a flatter band nearby can outweigh that state.", "The rest of the states lies in shells that aren't named, such as most elements' outer s, or in no orbital, as between the atoms. Most metals' empty p shells aren't projected on, so their neighbours' counts and shares take in part of that weight.", "The empty d shell of Ba is projected on for the shares, and not for the counts.", "The d shells of Ba and Pa are wide enough to take in part of the neighbours' states, so their weight in the filled states can be too high.", "These states are calculated without spin–orbit coupling, which would split Ba 5p.", "The remaining notes are on the crystal's structure and ground state.", "Few compounds of Pa have been made, so a missing competing phase is likelier than usual.", "Where empty 5f levels set the gap, that in r²SCAN can be far narrower than a hybrid functional's, and we haven't tested it against measurement.", "With spin–orbit coupling a gap in r²SCAN is usually too narrow, so it needn't be nearer the real one than the gap without."], "structure": {"cell": {"a": 4.38, "b": 4.467, "c": 13.599}, "sites": [["Ba", "4i", 0, 0, 0.3526], ["Pa", "2a", 0, 0, 0], ["O", "2d", 0.5, 0, 0.5], ["O", "4i", 0, 0, 0.1635], ["N", "2b", 0, 0.5, 0.5]], "relaxed_in": "r²SCAN", "starting_structure": "a calculated one from the Alexandria database"}, "values": {"filled_shells": {"Ba 5p": {"electrons_per_atom": 5.9, "centre_eV": -12.87, "lower_mark_eV": -13.2, "upper_mark_eV": -12.1}, "Pa 6d": {"electrons_per_atom": 1.8, "centre_eV": -3.81, "lower_mark_eV": -5.6, "upper_mark_eV": -2.0}, "Pa 5f": {"electrons_per_atom": 1.6, "centre_eV": -2.4, "lower_mark_eV": -4.2, "upper_mark_eV": -0.5}, "O 2p": {"electrons_per_atom": 4.9, "centre_eV": -3.26, "lower_mark_eV": -4.5, "upper_mark_eV": -2.0}, "N 2p": {"electrons_per_atom": 4.0, "centre_eV": -1.89, "lower_mark_eV": -3.5, "upper_mark_eV": -0.9}}, "shares_within_0.3_eV_of_the_valence_band_top_percent": {"N 2p": 45, "Pa 5f": 40, "O 2p": 5, "Ba 5d": 1, "Pa 6d": 1, "the rest": 9}, "shares_within_0.3_eV_of_the_conduction_band_bottom_percent": {"Pa 5f": 71, "Ba 5d": 26, "the rest": 3}, "shares_of_the_highest_filled_state_percent": {"N 2p": 45, "Pa 5f": 37, "O 2p": 8, "the rest": 9}, "shares_of_the_lowest_empty_state_percent": {"Ba 5d": 94, "the rest": 5}}, "ground_state": {"method": "r²SCAN", "program": "our DFT code", "energy_above_hull_meV_per_atom": 0, "magnetic_order": "none"}, "notes_on_the_results": {"notes": ["The highest energy at which Ba 5p holds most of the states is −12.02 eV, with no empty range between that and the next filled states."]}, "run_times": {"this_property": ["Our DFT code, r²SCAN single point with density of states, 2 runs (7 atoms, 6×6×6 k-mesh, 13×13×13 k-mesh for the density of states): 13 to 22 s each on 16 vCPUs (Intel Xeon).", "Of these, the runs added for the analysis of the shells (methods run: r²SCAN) used 5.9 vCPU-minutes.", "Of these, the runs added for the analysis of the band edges (methods run: r²SCAN) used 3.5 vCPU-minutes.", "A calculation may also rest on runs that weren't added for it."]}}